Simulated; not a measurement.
{"material": "amorphous SiO₂/largely crystalline HfO₂ with an oxide layer of 75% Mo and 25% Pb", "family": "dipole layers between amorphous silica and largely crystalline hafnia", "design": {"dopant": "Mo", "codopant": "Pb", "share": 25}, "added_cations_1e14_per_cm2": {"Mo": 5.44, "Pb": 1.81}, "method": "Learned potentials made this structure. NEP89 quenched the two films, and PET-MAD relaxed them, and then, with every mass set to 25 u, melted the middle of the stack at 5000 K, held it at 3200 K for 4.5 ps, cooled it to 1400 K in 9 ps and then to 100 K, and relaxed it. r²SCAN at 500 eV (PAW, Γ point, dipole correction) then relaxed it for up to 12 steps, towards 0.12 eV/Å. Atoms tagged 0 stayed where the potentials put them, and those tagged 2 moved as one body. The undoped stacks' and crystalline oxides' values were calculated beforehand in the DFT code, with the same PAW files. A threshold shift is the vacuum step of a blank, which is the same stack with a layer of HfO₂, less this stack's.", "check_against_measurements": "This method missed its check: for six elements, differences between mean shifts were 0.32 V off, where 0.25 was allowed and predicting no change gives 0.44. That supports a large change's direction, and not its size. The other quantities are unchecked. No measured shift was compared for Mo. No measured shift was compared for Pb.", "limits": "There is no silicon channel, gate metal or fixed charge, and the layer was put at the interface by hand. The potentials have no explicit long-range electrostatics. PET-MAD's energies favour large dipoles more than r²SCAN's do, so it probably exaggerates differences between layers. The slab's free faces can set its gap. The melt's height is fixed by an assumed volume for each oxide, which the added thickness mostly repeats.", "note": "This is one small glass. Its step scatters from glass to glass by 0.6 to 1.2 V, depending on the layer, so only the mean of many is a prediction. A state's shares are as the DFT code divides it among the atoms, and another division would give other shares.", "zero_of_the_shifts": "The blank only adds HfO₂ to HfO₂, which should shift nothing, yet its vacuum step lies 0.26 ± 0.05 V from that of the stack with no layer, for an unknown cause. So the zero of these shifts is unsure by about that much, and those from the blank were mostly more negative than the measured ones.", "threshold_shift_of_all_cells_V": {"mean": -0.467, "standard_error": 0.072, "cells": 124, "mean_from_the_stack_with_no_layer": -0.209}, "r2SCAN": {"vacuum_step_hafnia_less_silica_eV": 0.537, "slab_gap_eV": 1.555, "highest_filled_state_shares": {"O": 0.95, "Si": 0.0, "Hf": 0.05, "Mo": 0.0, "Pb": 0.0}, "lowest_empty_state_shares": {"O": 0.41, "Si": 0.01, "Hf": 0.0, "Mo": 0.56, "Pb": 0.01}, "threshold_shift_V": -1.553, "largest_force_left_eV_per_angstrom": 0.633, "dopants": {"Mo": {"effective_coordination_number": 4.22, "oxygen_bond_angstrom": 1.807, "share_of_its_oxygens_on_Si": 0.19, "share_of_its_oxygens_on_Hf": 0.52}, "Pb": {"effective_coordination_number": 2.84, "oxygen_bond_angstrom": 2.302, "share_of_its_oxygens_on_Si": 0.67, "share_of_its_oxygens_on_Hf": 0.0}}, "Si_O_Si_bridges": 43, "oxygens_on_one_Si": 10, "O_O_bonds": 0}, "structure_from_the_learned_potentials": {"cell_angstrom": [10.5, 10.5, 31.0], "elements": "O Si O O O Si Si Si Si O O Si O O O O Si O O O O O O Si O Si O O O O O Si O O O O Si O O Si O O Si O Si Si O O O Si Si Si Si O Si Si O Si O O O Si Si O O O O O O O O O O Hf O O O Hf Hf Hf O O O Hf O O O O Hf Hf Hf Hf O Hf Hf O O O O O Hf Hf O O O Hf Hf Hf O O O O O O O Hf O O O O O O O Hf O O Hf Hf Hf O O Hf O O O O Hf O O O O O O Hf Mo O O O Mo O O O O O Pb O O Mo O O O Mo O O O Mo Mo Pb O O O O", "tags": "1001110111111100000110001101011101111010101110000101000111010000011100012222111221212111111121221122212122212222111211122112121221112211221122121111111111111111111111111111", "positions_angstrom": [[6.001, 9.97, 13.338], [4.524, 10.298, 6.114], [1.972, 4.996, 6.66], [1.277, 1.556, 10.402], [5.274, 8.558, 9.829], [0.862, 7.028, 14.353], [3.104, 3.962, 7.23], [0.707, 5.723, 11.581], [2.541, 0.95, 13.254], [1.021, 9.185, 10.066], [5.849, 7.572, 12.229], [1.817, 10.5, 10.641], [8.974, 7.967, 18.036], [7.523, 3.302, 10.699], [4.598, 0.019, 7.752], [3.506, 0.895, 5.45], [0.924, 6.164, 7.125], [7.426, 4.479, 6.507], [9.435, 8.549, 8.824], [2.136, 5.983, 10.886], [8.029, 8.256, 13.627], [1.912, 10.171, 7.055], [0.801, 6.593, 8.694], [9.848, 1.529, 6.458], [0.609, 5.858, 13.196], [6.458, 8.411, 13.518], [3.828, 8.836, 5.889], [4.069, 1.18, 12.807], [4.62, 3.964, 6.563], [7.729, 4.454, 14.123], [4.569, 5.968, 10.546], [0.182, 7.814, 9.613], [3.237, 8.404, 8.408], [1.714, 2.343, 12.855], [5.726, 8.03, 14.951], [0.088, 3.758, 20.028], [1.621, 2.891, 11.307], [7.57, 10.186, 7.707], [5.152, 1.319, 18.213], [2.565, 8.672, 6.934], [8.872, 1.696, 12.24], [9.697, 3.078, 6.864], [5.662, 0.919, 12.804], [7.208, 6.74, 19.813], [5.867, 8.688, 16.446], [2.15, 1.126, 6.333], [9.974, 0.565, 7.771], [9.91, 5.659, 6.741], [6.497, 2.114, 7.094], [3.306, 5.042, 10.238], [7.138, 0.727, 6.523], [7.879, 1.694, 10.986], [8.919, 4.444, 7.212], [8.658, 4.427, 8.831], [4.135, 9.626, 9.036], [7.304, 4.594, 9.716], [3.331, 0.031, 10.063], [5.694, 7.141, 10.665], [6.092, 4.233, 8.709], [0.453, 4.08, 11.32], [2.488, 2.455, 7.229], [8.942, 10.105, 8.589], [6.124, 3.7, 7.166], [1.508, 7.546, 6.451], [8.492, 1.073, 5.678], [7.018, 6.145, 10.256], [8.522, 0.566, 9.914], [10.266, 6.926, 10.941], [3.309, 4.565, 8.695], [6.03, 0.002, 5.578], [0.724, 1.404, 5.601], [3.047, 3.598, 10.987], [3.552, 2.576, 23.732], [5.302, 3.693, 24.013], [0.056, 5.103, 23.531], [5.296, 5.064, 25.482], [0.019, 9.166, 19.934], [6.977, 0.187, 21.439], [7.089, 5.172, 21.259], [7.055, 1.11, 25.122], [7.053, 10.353, 23.541], [8.761, 9.209, 21.914], [1.801, 10.314, 25.494], [5.086, 2.743, 20.083], [7.05, 7.827, 23.723], [5.304, 6.296, 21.3], [1.908, 9.097, 21.763], [2.384, 6.654, 14.954], [8.779, 7.896, 20.317], [3.61, 10.445, 21.442], [0.1, 0.037, 21.404], [8.481, 10.056, 17.935], [3.541, 5.104, 23.531], [10.443, 5.235, 21.434], [8.806, 3.692, 24.016], [8.799, 5.066, 25.483], [8.902, 1.216, 21.462], [8.662, 1.558, 18.385], [8.808, 10.314, 25.492], [5.303, 10.314, 25.496], [5.3, 8.944, 24.023], [3.507, 5.368, 21.421], [3.549, 10.352, 23.539], [0.222, 1.385, 19.837], [0.055, 2.577, 23.734], [3.546, 6.355, 25.117], [1.803, 3.694, 24.019], [1.754, 2.612, 20.444], [0.054, 10.354, 23.535], [0.049, 7.828, 23.726], [5.306, 2.257, 25.542], [1.795, 7.507, 25.546], [8.782, 3.877, 21.909], [5.324, 3.858, 21.846], [5.334, 9.316, 21.857], [3.554, 1.107, 25.122], [2.542, 3.926, 15.777], [5.17, 1.241, 21.525], [5.825, 4.524, 19.35], [1.805, 2.256, 25.55], [5.3, 7.504, 25.544], [8.764, 6.414, 21.728], [1.711, 6.42, 21.584], [7.048, 6.357, 25.112], [8.228, 4.094, 19.536], [7.045, 5.103, 23.527], [1.707, 7.81, 20.102], [8.801, 8.945, 24.019], [0.055, 1.106, 25.123], [1.736, 3.935, 21.97], [5.905, 7.56, 17.559], [5.326, 6.422, 19.098], [7.057, 2.578, 23.729], [8.796, 7.507, 25.543], [10.16, 0.694, 14.464], [1.838, 1.147, 21.826], [1.798, 8.945, 24.02], [3.548, 7.828, 23.732], [4.88, 4.881, 14.536], [0.766, 8.478, 13.794], [1.799, 5.065, 25.493], [8.804, 2.257, 25.549], [7.578, 9.674, 19.68], [0.048, 6.359, 25.116], [8.913, 2.525, 19.924], [6.2, 2.064, 13.872], [10.336, 10.137, 16.975], [1.458, 7.476, 17.91], [3.45, 5.334, 15.674], [4.491, 9.577, 16.818], [1.916, 10.335, 12.245], [7.044, 2.021, 20.289], [6.542, 3.403, 16.362], [3.412, 6.731, 19.748], [9.599, 9.469, 12.71], [2.324, 0.628, 14.799], [0.373, 2.371, 16.35], [0.712, 0.781, 15.9], [10.44, 6.661, 19.821], [6.374, 1.134, 11.373], [4.057, 5.653, 17.246], [10.362, 6.83, 17.501], [3.347, 1.392, 19.807], [3.328, 3.91, 20.002], [10.217, 5.169, 17.687], [6.314, 3.691, 14.727], [3.8, 0.183, 18.131], [9.795, 3.012, 13.734], [3.402, 9.446, 19.472], [7.103, 9.745, 16.593], [2.361, 0.762, 17.349], [10.368, 6.822, 15.631]]}, "structure_after_r2SCAN": {"cell_angstrom": [10.5, 10.5, 31.0], "elements": "O Si O O O Si Si Si Si O O Si O O O O Si O O O O O O Si O Si O O O O O Si O O O O Si O O Si O O Si O Si Si O O O Si Si Si Si O Si Si O Si O O O Si Si O O O O O O O O O O Hf O O O Hf Hf Hf O O O Hf O O O O Hf Hf Hf Hf O Hf Hf O O O O O Hf Hf O O O Hf Hf Hf O O O O O O O Hf O O O O O O O Hf O O Hf Hf Hf O O Hf O O O O Hf O O O O O O Hf Mo O O O Mo O O O O O Pb O O Mo O O O Mo O O O Mo Mo Pb O O O O", "tags": "1001110111111100000110001101011101111010101110000101000111010000011100012222111221212111111121221122212122212222111211122112121221112211221122121111111111111111111111111111", "positions_angstrom": [[5.748, 9.716, 13.497], [4.524, 10.298, 6.114], [1.972, 4.996, 6.66], [1.274, 1.517, 10.426], [5.286, 8.533, 9.769], [0.83, 6.849, 14.515], [3.104, 3.962, 7.23], [0.716, 5.702, 11.567], [2.525, 0.86, 13.297], [1.033, 9.16, 10.056], [5.924, 7.524, 12.107], [1.819, 10.468, 10.658], [8.728, 6.813, 17.864], [7.47, 3.185, 10.659], [4.598, 0.019, 7.752], [3.506, 0.895, 5.45], [0.924, 6.164, 7.125], [7.426, 4.479, 6.507], [9.435, 8.549, 8.824], [2.136, 5.965, 10.853], [7.985, 8.262, 13.646], [1.912, 10.171, 7.055], [0.801, 6.593, 8.694], [9.848, 1.529, 6.458], [0.678, 5.922, 13.153], [6.413, 8.212, 13.504], [3.828, 8.836, 5.889], [4.068, 1.131, 12.88], [4.62, 3.964, 6.563], [7.501, 4.281, 13.889], [4.572, 5.932, 10.516], [0.173, 7.805, 9.615], [3.237, 8.404, 8.408], [1.694, 2.254, 12.868], [5.726, 7.368, 14.724], [-0.151, 2.524, 19.802], [1.602, 2.854, 11.343], [7.57, 10.186, 7.707], [4.915, 0.165, 18.056], [2.565, 8.672, 6.934], [8.995, 1.682, 12.218], [9.697, 3.078, 6.864], [5.638, 0.714, 12.973], [6.951, 5.538, 19.611], [5.792, 7.605, 16.336], [2.15, 1.126, 6.333], [9.974, 0.565, 7.771], [9.91, 5.659, 6.741], [6.497, 2.114, 7.094], [3.303, 5.008, 10.244], [7.138, 0.727, 6.523], [7.901, 1.616, 11.058], [8.919, 4.444, 7.212], [8.658, 4.427, 8.831], [4.135, 9.626, 9.036], [7.308, 4.527, 9.726], [3.332, 0.017, 10.067], [5.708, 7.096, 10.585], [6.092, 4.233, 8.709], [0.465, 4.062, 11.336], [2.488, 2.455, 7.229], [8.942, 10.105, 8.589], [6.124, 3.7, 7.166], [1.508, 7.546, 6.451], [8.492, 1.073, 5.678], [7.029, 6.09, 10.213], [8.507, 0.51, 9.934], [10.26, 6.895, 10.922], [3.309, 4.565, 8.695], [6.03, 0.002, 5.578], [0.724, 1.404, 5.601], [3.028, 3.57, 11.0], [3.307, 1.262, 23.545], [5.057, 2.379, 23.827], [-0.189, 3.789, 23.345], [5.051, 3.75, 25.296], [-0.241, 7.936, 19.693], [6.726, -1.027, 21.29], [6.831, 3.918, 21.086], [6.81, -0.204, 24.936], [6.808, 9.039, 23.354], [8.556, 7.921, 21.734], [1.556, 9.0, 25.308], [4.826, 1.491, 19.871], [6.805, 6.513, 23.537], [5.086, 5.043, 21.118], [1.653, 7.805, 21.548], [2.358, 6.439, 15.074], [8.521, 6.646, 20.135], [3.369, 9.149, 21.27], [-0.172, -1.231, 21.23], [8.424, 8.961, 17.903], [3.296, 3.79, 23.345], [10.195, 3.95, 21.247], [8.561, 2.378, 23.829], [8.554, 3.753, 25.296], [8.645, -0.033, 21.329], [8.372, 0.465, 18.228], [8.563, 9.0, 25.306], [5.058, 9.001, 25.309], [5.055, 7.631, 23.836], [3.298, 4.081, 21.241], [3.304, 9.038, 23.352], [-0.09, 0.129, 19.672], [-0.19, 1.263, 23.547], [3.301, 5.041, 24.93], [1.558, 2.38, 23.833], [1.482, 1.332, 20.249], [-0.191, 9.04, 23.348], [-0.196, 6.514, 23.54], [5.061, 0.943, 25.356], [1.55, 6.193, 25.36], [8.564, 2.58, 21.73], [5.056, 2.604, 21.65], [5.088, 8.052, 21.67], [3.309, -0.206, 24.936], [1.906, 3.656, 15.327], [4.885, -0.02, 21.312], [5.517, 3.312, 19.142], [1.56, 0.943, 25.363], [5.056, 6.19, 25.358], [8.531, 5.137, 21.515], [1.444, 5.117, 21.355], [6.803, 5.043, 24.925], [7.958, 2.929, 19.43], [6.8, 3.789, 23.341], [1.483, 6.518, 19.913], [8.556, 7.631, 23.832], [-0.19, -0.208, 24.936], [1.478, 2.641, 21.779], [5.718, 6.257, 17.18], [5.117, 5.213, 18.888], [6.812, 1.264, 23.542], [8.551, 6.193, 25.357], [10.027, 0.476, 14.491], [1.58, -0.142, 21.627], [1.554, 7.631, 23.833], [3.303, 6.514, 23.546], [4.548, 4.358, 14.498], [0.638, 8.401, 14.263], [1.554, 3.751, 25.307], [8.559, 0.944, 25.363], [7.37, 8.497, 19.554], [-0.196, 5.045, 24.93], [8.641, 1.34, 19.809], [6.23, 1.752, 14.114], [10.113, 9.26, 16.714], [1.325, 6.144, 17.764], [3.091, 4.818, 15.597], [4.393, 8.388, 16.758], [1.934, 10.242, 12.251], [6.787, 0.834, 20.192], [6.648, 3.425, 16.326], [3.218, 5.504, 19.624], [9.636, 9.324, 12.772], [2.235, 0.465, 14.795], [0.437, 1.404, 16.809], [0.616, 0.008, 15.894], [10.17, 5.397, 19.545], [6.477, 0.963, 11.604], [3.676, 4.568, 17.183], [10.127, 5.714, 17.385], [3.066, 0.118, 19.594], [3.062, 2.637, 19.817], [9.781, 4.076, 17.157], [6.218, 3.507, 14.714], [3.589, -1.023, 17.995], [9.791, 2.734, 13.989], [3.239, 8.184, 19.285], [6.998, 8.642, 16.643], [2.162, -0.584, 17.108], [10.282, 6.212, 15.572]]}, "run_times": ["melt and quench of 2 cells with the learned potential PET-MAD, 64 runs (172 atoms): 2,298 to 9,386 s each on 4 vCPUs (AMD EPYC, Intel Xeon).", "r²SCAN relaxation, 128 runs (172 atoms): 112 to 1,208 s each on 16 vCPUs (AMD EPYC, Intel Xeon).", "HSE06 single point, 4 runs (172 atoms): 526 to 946 s each on 16 vCPUs (AMD EPYC, Intel Xeon)."]}